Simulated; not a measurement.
{"formula": "VMnB3", "space_group": "Cmcm", "property": "Bader charges", "method": {"name": "r²SCAN, with Bader's analysis of the density", "program": "our DFT code", "known_error": "In our tests on over 100 crystals, our DFT code's and VASP's mean charges of an element differed by 0.01 e in the median, and by about 0.3 e at most, in perchlorates, where our DFT code's match a calculation with all the electrons."}, "notes": ["Sites are numbered by element in the order of the structure's list, and are given only where an element's atoms differ by 0.05 e or more.", "A Bader charge is not an oxidation state: in a salt it's usually smaller, and in an alloy it also counts how the atoms share the space.", "Our own script averages the atoms' charges, and gives any maximum of the density on a bond between two like atoms of a non-metal or metalloid to those atoms.", "Electrons between the atoms, as in an electride, count as an atom's unless the density has a maximum there.", "The remaining notes are on the crystal's structure and ground state.", "r²SCAN can give a metal moments that are too large, or that the real one lacks, and can choose the wrong order."], "values": {"mean_charges_e": {"V": 1.32, "Mn": 0.7, "B": -0.67}, "charges_of_unlike_sites_e": {"B1": -0.7, "B2": -0.68, "B3": -0.65}, "mean_basin_volumes_Å3": {"V": 7.9, "Mn": 9.0, "B": 7.7}}, "structure": {"cell": {"a": 3.019, "b": 17.916, "c": 2.963}, "sites": [["V", "4c", 0, 0.0718, 0.25], ["Mn", "4c", 0, 0.7954, 0.25], ["B", "4c", 0, 0.3793, 0.25], ["B", "4c", 0, 0.4757, 0.25], ["B", "4c", 0, 0.6736, 0.25]], "relaxed_in": "r²SCAN", "starting_structure": "a calculated one, made by putting other elements into a structure from the Materials Project or the Crystallography Open Database and relaxing it with the learned potential PET-OMat"}, "ground_state": {"method": "r²SCAN", "program": "our DFT code", "energy_above_hull_meV_per_atom": 0, "magnetic_order": "antiferromagnetic"}, "run_times": {"this_property": ["Our DFT code, r²SCAN single point with Bader charges (20 atoms, 528 k-points, spin-polarised): 51 s on 16 vCPUs (AMD EPYC)."]}}